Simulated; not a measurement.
{"formula": "LiTi3Se6", "space_group": "P-3m1", "property": "magnetic moments under pressure", "method": {"name": "r²SCAN+rVV10, from cells of slightly less and more volume with the shape and atoms relaxed, at 0 K", "program": "dft", "known_error": "In our tests of r²SCAN on three strongly magnetic metals, the net moment's fall with pressure was within 12% of the measured one in two of them, but three times too small in YFe₂, and in 29 crystals whose d ln m/d ln V was 1 or more, another meta-GGA found no magnetic order in half, and typically differed by a factor of two in the rest."}, "notes": ["Its molecules, chains or layers are only weakly bound to one another, so the modulus, and any slope per GPa, is rough.", "The remaining notes are on the crystal's structure and ground state.", "Without a U, r²SCAN+rVV10 can turn an insulating sulfide or selenide with moments into a metal, as r²SCAN did GaV₄S₈ in our tests, though most such metals had no gap in HSE06 either."], "caution": "Some of these results are doubtful; see the notes after them.", "values": {"log_moment_slope_with_log_volume": null, "hydrostatic_bulk_modulus_GPa": 36.9}, "structure": {"cell": {"a": 3.578, "c": 18.547}, "sites": [["Li", "1a", 0, 0, 0], ["Ti", "1b", 0, 0, 0.5], ["Ti", "2c", 0, 0, 0.1768], ["Se", "2d", "1/3", "2/3", 0.0911], ["Se", "2d", "1/3", "2/3", 0.4187], ["Se", "2d", "1/3", "2/3", 0.7439]], "relaxed_in": "r²SCAN+rVV10", "starting_structure": "a calculated one from the Materials Project"}, "ground_state": {"method": "r²SCAN+rVV10", "program": "dft", "energy_above_hull_meV_per_atom": 14, "magnetic_order": "ferromagnetic", "kind_of_order_is_decided_in_this_method": false}, "notes_on_the_results": {"notes": ["With 2% less and more volume (steps of 0.02 in ln V), and the shape and atoms relaxed, in the same magnetic order, the pressure changes by +0.79 and −0.69 GPa, which is a bulk modulus of 36.9 GPa. Each 1% of volume changes a by 0.21% and c by 0.57%.", "The integral of the spin density's size, which is 0.12 μB per atom, changes by −14.23% when squeezed and by +4.79% when stretched. Those make no single slope, as where the spin state changes. The squeezed side alone gives a d ln m/d ln V of 7.12 and the stretched side 2.40, and neither counts as a result.", "The remaining notes are on the crystal's structure and ground state.", "The crystal's relaxation moved far from the starting structure.", "The crystal lies 14 meV per atom above another structure of this formula, one built by analogy with a form of MnTi₃Se₆, in space group R-3.", "The magnetic order is undecided, since the lowest states are too close to rank with confidence. DFT often gives a metal weak moments that the real one lacks, so this one's may not be real."]}, "run_times": {"this_property": ["r²SCAN+rVV10 relaxation in a fixed cell, 7 runs (10 atoms, 450 k-points, spin-polarised): from 14 s (1 step) to 53 s (5 steps) on 16 vCPUs (AMD EPYC), summing to 3.4 min."]}}